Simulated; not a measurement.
{"formula": "HfZr3N4", "space_group": "R-3m", "property": "surface energy and work function", "of": {"face": "(1 0 -1 1)", "terminations": ["half a plane of N, with Zr at 0.34 Å, N at 0.69 Å and Hf at 1.04 Å beneath it as cut", "half a plane of N, with Zr at 0.35 Å, N at 0.71 Å, Zr at 1.05 Å, N at 1.40 Å and Hf at 1.75 Å beneath it as cut"]}, "method": {"name": "r²SCAN on a slab", "program": "dft", "known_error": "In our r²SCAN tests, work functions were 0.2 eV too low on average and up to 0.7 (37 faces of 16 crystals), and five elements' mean surface energies within 21% of measurement; compounds' are untested."}, "notes": ["The surface stress is rough: in our test on one face of a metal, it went from 0.8 to 1.9 N/m with the mesh and the thickness.", "The cut leaves half of one plane on each side, and a face that ends in a whole plane can have very different values.", "The cut breaks 26.3 Zr–Zr (3.23 to 3.24 Å), 24.8 Zr–N (2.28 to 2.32 Å), 7.3 Hf–N (2.25 Å), 5.8 Hf–Hf (3.23 Å) and 5.8 Hf–Zr (3.23 Å) bonds per nm², for the two new faces together.", "The slab's two sides differ, so its energy and stress are their means, and any pair of numbers is in the order of the terminations.", "The slab is bare and stoichiometric. A learned potential (PET-OMat) chose its cut and starting positions, from which r²SCAN relaxed it, with its middle held. A reconstruction may have been missed, and no other thickness was tried.", "The values leave out spin–orbit coupling."], "structure": {"cell": {"a": 3.231, "c": 31.705}, "sites": [["Hf", "3a", 0, 0, 0], ["Zr", "3b", 0, 0, 0.5], ["Zr", "6c", 0, 0, 0.2501], ["N", "6c", 0, 0, 0.1249], ["N", "6c", 0, 0, 0.3733]], "relaxed_in": "r²SCAN", "starting_structure": "a calculated one from the Alexandria database", "slab": {"atoms": 64, "thickness_A": 11.1, "surface_cell": {"a": 6.46, "b": 10.73, "gamma": 98.7}}}, "values": {"mean_surface_energy_J_per_m2": 2.61, "work_function_eV": [3.99, 4.02], "mean_tensile_surface_stress_averaged_over_directions_N_per_m": -0.7, "outer_atoms_move_out_from_slab_middle_A": [{"N": -0.25}, {"N": -0.27}]}, "ground_state": {"method": "r²SCAN", "program": "dft", "energy_above_hull_meV_per_atom": 33, "magnetic_order": "none"}, "notes_on_the_results": {"notes": ["Another cut of this face gives 2.58 J/m², as the mean of its two sides.", "Another cut of this face gives 2.6 J/m²."]}, "run_times": {"this_property": ["The learned potential PET-OMat, first guess at the structure, which DFT may not use (8 atoms): 9 s on 4 vCPUs (AMD EPYC).", "The learned potential PET-OMat, screening and relaxations of candidate slabs, 3 runs (at most 112 atoms): from 24 s (1 face) to 3.8 min (14 faces) on 16 vCPUs (AMD EPYC), summing to 5.0 min.", "r²SCAN relaxation in a fixed cell (40 atoms, 36 k-points, cell with vacuum, 8 steps): 38 s on 16 vCPUs (AMD EPYC).", "r²SCAN single point, 2 runs: 2.1 min (8 atoms, 2,465 k-points) and 2.2 min (40 atoms, 85 k-points, cell with vacuum) on 4 vCPUs (Intel Xeon 6975P-C).", "r²SCAN relaxation in a fixed cell, 5 runs (cell with vacuum): from 18 s (16 atoms, 84 k-points, 5 steps) to 3.1 min (64 atoms, 24 k-points, 7 steps) on 16 vCPUs (AMD EPYC), summing to 8.0 min.", "r²SCAN single point, 8 runs: from 18 s (16 atoms, 170 k-points, cell with vacuum) to 3.6 min (64 atoms, 54 k-points, cell with vacuum) on 16 vCPUs (AMD EPYC), summing to 10 min.", "Together these used 6.6 vCPU-hours.", "These runs were for 6 cuts of its faces together."]}}